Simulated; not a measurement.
{"formula": "Y3RuGa3Sn2", "space_group": "P-62m", "property": "Bader charges", "method": {"name": "r²SCAN, with Bader's analysis of the density", "program": "our DFT code", "known_error": "In our tests on over 100 crystals, our DFT code's and VASP's mean charges of an element differed by 0.01 e in the median, and by about 0.3 e at most, in perchlorates, where our DFT code's match a calculation with all the electrons."}, "notes": ["A Bader charge is not an oxidation state: in a salt it's usually smaller, and in an alloy it also counts how the atoms share the space.", "Our own script averages the atoms' charges, and gives any maximum of the density on a bond between two like atoms of a non-metal or metalloid to those atoms.", "Electrons between the atoms, as in an electride, count as an atom's unless the density has a maximum there.", "The values leave out spin–orbit coupling."], "values": {"mean_charges_e": {"Y": 1.61, "Ru": -1.28, "Ga": -0.2, "Sn": -1.48}, "mean_basin_volumes_Å3": {"Y": 16.6, "Ru": 23.1, "Ga": 19.5, "Sn": 33.1}}, "structure": {"cell": {"a": 7.244, "c": 4.345}, "sites": [["Y", "3f", 0.3889, 0, 0], ["Ru", "1a", 0, 0, 0], ["Ga", "3g", 0.7829, 0, 0.5], ["Sn", "2d", "1/3", "2/3", 0.5]], "relaxed_in": "r²SCAN", "starting_structure": "a calculated one from the Alexandria database"}, "ground_state": {"method": "r²SCAN", "program": "our DFT code", "energy_above_hull_meV_per_atom": 36, "magnetic_order": "none"}, "run_times": {"this_property": ["Our DFT code, r²SCAN single point with Bader charges (9 atoms, 588 k-points): 34 s on 4 vCPUs (AMD EPYC)."]}}